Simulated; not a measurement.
{"formula": "C18H16Ge", "space_group": "C2/c", "property": "effective masses", "method": {"name": "r²SCAN+rVV10 without spin–orbit coupling or phonons, as the bare bands' conductivity masses, averaged over each edge's carriers at 300 K", "program": "The DFT code and BoltzTraP2 26.3.1"}, "notes": ["A carrier's mass is the harmonic mean over directions.", "The distance to the next band is the least at one k-point, among the states within 0.1 eV of the edge.", "Coordinates of k are in the reciprocal axes of the conventional cell.", "The remaining notes are on the crystal's structure and ground state.", "In a crystal of molecules, the gap in r²SCAN+rVV10 was typically 35 to 45% narrower than by G₀W₀ in our tests."], "structure": {"cell": {"a": 16.005, "b": 9.362, "c": 10.882, "beta": 118.17}, "sites": [["Ge", "4e", 0, 0.2413, 0.25], ["C", "8f", 0.0442, 0.3525, 0.1423], ["C", "8f", 0.0981, 0.1199, 0.3771], ["C", "8f", 0.1254, 0.317, 0.8549], ["C", "8f", 0.1349, 0.2713, 0.7404], ["C", "8f", 0.1609, 0.0463, 0.4638], ["C", "8f", 0.1911, 0.4095, 0.9519], ["C", "8f", 0.2104, 0.32, 0.722], ["C", "8f", 0.2236, 0.0869, 0.182], ["C", "8f", 0.2319, 0.0423, 0.0651], ["H", "8f", 0.0133, 0.4212, 0.4291], ["H", "8f", 0.065, 0.2806, 0.0826], ["H", "8f", 0.0669, 0.2788, 0.8697], ["H", "8f", 0.0843, 0.197, 0.666], ["H", "8f", 0.1048, 0.4179, 0.2107], ["H", "8f", 0.1649, 0.0488, 0.1965], ["H", "8f", 0.185, 0.4423, 0.0428], ["H", "8f", 0.2182, 0.2851, 0.6329]], "relaxed_in": "r²SCAN+rVV10", "starting_structure": "a measured one from the Crystallography Open Database"}, "values": {"electron_mass_mₑ": 14, "electron_masses_by_direction_mₑ": {"at 15° from the normal to the ab plane": 7.8, "at 15° from a": 16, "along b": 33}, "electron_density_of_states_mass_mₑ": 14, "effective_density_of_conduction_states_at_300_K_per_cm3": 1.2e+21, "conduction_bottom_at": "near k = (0.59, 0.27, −0.15)", "distance_to_the_next_conduction_band_eV": 0.0, "hole_mass_mₑ": 7.1, "hole_masses_by_direction_mₑ": {"at 24° from [101]": 3.1, "along b": 14, "along [10−1]": 35}, "hole_density_of_states_mass_mₑ": 10, "effective_density_of_valence_states_at_300_K_per_cm3": 8.1e+20, "valence_top_at": "Γ", "distance_to_the_next_valence_band_eV": 0.0}, "ground_state": {"method": "r²SCAN+rVV10", "program": "dft", "energy_above_hull_meV_per_atom": 250, "magnetic_order": "none"}, "notes_on_the_results": {"on_the_method": {"known_error": "We have no test on crystals of molecules or on bands as narrow as its electrons' and holes', whose masses depend strongly on the functional, and whose real carriers often hop as small polarons."}}, "run_times": {"this_property": ["r²SCAN+rVV10 single point with band energies, 6 runs (70 atoms, 16 k-points): from 5 s (bands at 1 k-point) to 2.3 min (bands at 320 k-points) on 16 vCPUs, summing to 6.5 min.", "BoltzTraP2, band interpolation and Boltzmann transport (70 atoms, 8 bands, 314 irreducible k-points): 5 s on 4 vCPUs (AMD EPYC).", "Together these used 1.8 vCPU-hours."]}}